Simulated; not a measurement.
{"formula": "C2H2CaO4", "space_group": "P4_32_12", "property": "lattice thermal conductivity", "of": {"temperature_K": 300}, "method": {"name": "the phonons' Boltzmann equation with three-phonon, four-phonon and isotope scattering, and wave-like tunnelling between branches, on forces from r²SCAN+rVV10", "program": "The DFT code, phono3py 4.13 and FourPhonon 1.3, with our own scripts for the force constants", "known_error": "In our tests near 300 K, some in PBEsol, crystals that were too anharmonic for this method or had imaginary modes came out at 0.3 to 4 times the measured value."}, "notes": ["An element's sites are numbered in the order in which the structure lists them.", "Wavevectors q are in the reciprocal axes of the conventional cell.", "The remaining notes are on the crystal's structure and ground state.", "The gap in r²SCAN+rVV10 is typically 20 to 30% too narrow, by our tests."], "caution": "Some of these results are doubtful; see the notes after them.", "values": {"conductivity_W_per_m_K": null}, "structure": {"cell": {"a": 6.793, "c": 8.912}, "sites": [["Ca", "4a", 0.211, 0.211, 0], ["H", "8b", 0.1086, 0.6733, 0.1855], ["C", "8b", 0.1806, 0.701, 0.0766], ["O", "8b", 0.0552, 0.2784, 0.245], ["O", "8b", 0.1251, 0.7843, 0.4612]], "relaxed_in": "r²SCAN+rVV10", "starting_structure": "a measured one from the Crystallography Open Database"}, "ground_state": {"method": "r²SCAN+rVV10", "program": "dft", "energy_above_hull_meV_per_atom": 147, "magnetic_order": "none"}, "notes_on_the_results": {"notes": ["The conductivity isn't settled, since at 300 K the calculated widths of its phonons are on average 87.3% of their frequencies, counting none as over 100%, and we trust this perturbation theory only up to 8%. Without four-phonon scattering, whose calculated rates are unsure once they are so high, the mean width would be 13.8%. The fitted force constants give no imaginary phonon.", "The solution itself came to 1.81 W/(m K), as a mean over directions. That and the figures below may be far off, and count as no values. In our tests, crystals that were too anharmonic mostly came out at 0.4 to 0.9 times their measured conductivities, but CuI at 4 times. The force constants were fitted to the forces in 40 randomly displaced supercells, with Born charges found by perturbation theory with r²SCAN.", "By direction, the solution came to 1.53 W/(m K) in the plane of a and b, and 2.37 along c.", "The heat capacity is 2.04 MJ/(m³ K). In displacements as large as classical thermal motion's, the cubic forces are 15% of the harmonic ones. The strongest bonds set that figure, which says little of a loosely held atom. Over all the modes, most of which carry little heat, the phonons' widths are on average 87.3% of their frequencies, and would be 13.8% without four-phonon scattering. Four-phonon collisions make 86% of the scattering of those that carry the heat.", "Half of the heat is carried by phonons below 150 cm⁻¹, and nine tenths below 342, in a spectrum that reaches 2996 and whose widest gap runs from 1674 to 2986. Half is carried by free paths of over 0.05 nm, in modes that hold 9.4% of the heat capacity. Half is carried by phonons that are faster than 1.6 km/s, and half by those that live longer than 0.03 ps. These medians follow whichever modes still carry the heat, so more scattering can raise them.", "By frequency, in steps of 50 cm⁻¹ from zero, the shares of the heat are 24, 16, 10, 12, 11, 8, 12 and 2%, with 5% above 400. By branch, counted from the lowest at each wavevector, the first 6 carry 8, 12, 4, 1, 2 and 3%, and the other 102 together 70%.", "These are the 8 modes with the largest shares of the heat on this mesh of 125 wavevectors, each with its number of equivalent wavevectors, its frequency, speed and lifetime, and their joint share: branch 2 at q = (0, 0, 1/5), ×2, 15 cm⁻¹, 2.2 km/s, 1.0 ps, 5.4%; branch 3 at q = (0, 0, 1/5), ×2, 31 cm⁻¹, 3.8 km/s, 0.21 ps, 3.4%; branch 1 at q = (1/5, 0, 0), ×4, 14 cm⁻¹, 1.5 km/s, 0.40 ps, 2.9%; branch 2 at q = (1/5, 0, 0), ×4, 17 cm⁻¹, 1.7 km/s, 0.23 ps, 2.0%; branch 2 at q = (1/5, 0, 1/5), ×8, 30 cm⁻¹, 2.3 km/s, 0.06 ps, 1.6%; branch 2 at q = (0, 0, 2/5), ×2, 31 cm⁻¹, 2.0 km/s, 0.34 ps, 1.3%; branch 60 at q = (2/5, 1/5, 1/5), ×16, 344 cm⁻¹, 2.9 km/s, 0.03 ps, 1.3%; branch 1 at q = (1/5, 0, 1/5), ×8, 18 cm⁻¹, 1.2 km/s, 0.16 ps, 1.3%. The modes nearest Γ also stand for the longer waves that the mesh misses, so their shares, and those of the lowest frequencies, depend on the mesh. The four-phonon rates are sampled at random, so the lifetime and share of a mode that is scattered mostly that way can be far off.", "It would be 12% higher without four-phonon scattering, the same with one isotope of each element, and the same by relaxation times, which treat every collision as resisting the flow. Tunnelling between modes gives 99% of it, or 1.8 W/(m K), which is left out of the shares of the heat above. In grains of 100 nm, whose walls scatter every phonon, it is 1.81 W/(m K), or 100% as much. That includes 1.8 W/(m K) of tunnelling, which was calculated again with the walls' scattering added to the modes' widths. Of the heat in those grains, tunnelling aside, half is carried below 150 cm⁻¹ and nine tenths below 342, and the lowest three branches carry 24%. With tunnelling, the conductivity within such a grain is 1.53 W/(m K) along a, 1.53 along b and 2.37 along c. Tunnelling isn't calculated again for the mean values without four-phonon scattering and with one isotope of each element, but is held at 1.8 W/(m K).", "By the fitted force constants, the lowest optical mode at Γ is 43 cm⁻¹, with 64% of its kinetic energy on O (42% on O2 and 22% on O1) and 29% on Ca; and the lowest mode of the waves that double the cell, at Z, is 26 cm⁻¹, moving the atoms mostly perpendicular to c, with 59% of its kinetic energy on O (33% on O2 and 26% on O1), 26% on Ca and 15% on C. Under 40 cm⁻¹ the fit can be off by tens of cm⁻¹, and can hide a weak instability. A mode can be low because its atoms are heavy, so these shares needn't show which atom is held most loosely.", "At 300 K its phonons are strongly damped. Heat then also shifts their frequencies, which is left out, and can change the value by a third or more. The widths and the four-phonon share may be too high, and the conductivity too low, since the crystal has stiff bonds, with phonons up to 2996 cm⁻¹, and where such bonds swing, as in a molecular ion, this method can overstate four-phonon scattering. Hydrogen's zero-point motion is large, and its effect on the force constants is left out. In our test, r²SCAN gave LiH 1.5 times its measured conductivity, and NaH 3 times a pressed pellet's.", "In its harmonic spectrum, by frozen waves, a mode at Γ or on the zone's boundary is too soft, beside the calculation's noise, to be sure of its frequency or that it's real."]}, "run_times": {"this_property": ["Drawing of randomly displaced supercells: 3 s on 4 vCPUs (AMD EPYC).", "r²SCAN+rVV10 single point, 44 runs: from 6 s (108 atoms, 4 k-points) to 31 s (180 atoms, 6 k-points) on 16 vCPUs, summing to 11 min.", "r²SCAN DFPT permittivity and Born charges with their ground state (36 atoms, 36 k-points, further k-points of its own for the field's response): 15 s on 16 vCPUs (AMD EPYC).", "phono3py and FourPhonon, phonon Boltzmann transport with three-phonon scattering and randomly sampled four-phonon processes, after a fit of force constants to given forces (36 atoms, 125 three-phonon q-points): 4.3 min on 16 vCPUs (AMD EPYC).", "Together these used 4.1 vCPU-hours."]}}